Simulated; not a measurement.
{"formula": "La3BiTe3", "space_group": "R-3", "property": "Bader charges", "method": {"name": "r²SCAN+rVV10, with Bader's analysis of the density", "program": "our DFT code", "known_error": "In our tests on over 100 crystals, our DFT code's and VASP's mean charges of an element differed by 0.01 e in the median, and by about 0.3 e at most, in perchlorates, where our DFT code's match a calculation with all the electrons."}, "notes": ["A Bader charge is not an oxidation state: in a salt it's usually smaller, and in an alloy it also counts how the atoms share the space.", "Our own script averages the atoms' charges, and gives any maximum of the density on a bond between two like atoms of a non-metal or metalloid to those atoms.", "The values leave out spin–orbit coupling.", "The remaining notes are on the crystal's structure and ground state.", "The ground state's two gaps alone don't show whether spin–orbit coupling has inverted the bands.", "Without spin–orbit coupling, the gap in r²SCAN+rVV10 of a compound of Pb, Bi or Po can be far wider than the real one, as it is in PbTe and Bi₂Te₃.", "With spin–orbit coupling a gap in r²SCAN+rVV10 is usually too narrow, unless the bands are inverted, so it needn't be nearer the real one than the gap without."], "structure": {"cell": {"a": 9.545, "c": 19.481}, "sites": [["La", "18f", 0.0128, 0.3855, 0.4215], ["Bi", "6c", 0, 0, 0.1613], ["Te", "18f", 0.0094, 0.2748, 0.5916]], "relaxed_in": "r²SCAN+rVV10", "starting_structure": "a calculated one from the Alexandria database"}, "values": {"mean_charges_e": {"La": 1.64, "Bi": -1.35, "Te": -1.19}, "mean_basin_volumes_Å3": {"La": 24.4, "Bi": 45.0, "Te": 45.9}}, "ground_state": {"method": "r²SCAN+rVV10", "program": "our DFT code", "energy_above_hull_meV_per_atom": 106, "magnetic_order": "none"}, "run_times": {"this_property": ["Our DFT code, r²SCAN+rVV10 single point with Bader charges (14 atoms, 80 k-points): 17 s on 16 vCPUs (AMD EPYC)."]}}